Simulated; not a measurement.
{"what": "The least recoil energy that knocks CuBr off a surface, as in sputtering and in the ion step of plasma atomic layer etching", "surface": "bare Cu(111), then modified (added Br: 6 in the cell, or 9.1 per nm²)", "kick": "It's given to the group CuBr, led by its Cu, with ligands that it shared with its neighbours, along the outward normal. All its atoms get the same velocity, whereas a real collision usually hits one. Of a recoil of the Cu alone, only 44% would be the motion of the group as a whole, so its threshold could be quite different.", "series": "Other records change the material, its ending, the modifier, its coverage, the kicked atoms or the angle.", "method": "Born–Oppenheimer molecular dynamics in plane-wave PAW DFT, with r²SCAN in VASP, a cutoff of 400 eV and no dipole correction. It has a shifted 2×2 mesh, Gaussian smearing of 0.2 eV, whose free energy it follows, and the PAW files Br and Cu.", "search": "The kicked atoms are given one common velocity, and the rest start still, at 0 K. Velocity Verlet moves them on VASP's forces, with no thermostat and a time step that keeps each move under about 0.1 Å. As bonds stretch, the electrons are solved again from spin-polarised starts, and a lower state is taken. A trial near the threshold then goes back to about where that state became the lower. The energy that it still gains is added to the outward motion of the kicked atoms and their ligands. A trial ends once the leading atom has turned back, or has come clear, with whatever it carries, by 2.5 Å more than the covalent radii's sum and at least 4 Å, or by 0.8 Å less once it's over the whole slab and pulled by under 0.2 eV/Å. One that does neither in 1.6 ps or 700 steps, or that nears the slab's next image, counts as not leaving. One that is clear counts as leaving if it has energy to spare. That is its kinetic energy along the normal, less the binding that remains and the numerical drift of the total energy, of which a hot molecule, or one with atoms that weren't kicked, is charged only its rise's share. The binding comes from the slab and the fragment calculated apart, each neutral and as it stands. Kicks are tried until one that takes it off and one that doesn't lie within 6%. That assumes that a stronger kick never does less, which can fail where the atom runs into others or can take them with it. Where that seemed likely, a weaker kick was tried too.", "limits": "This is one site and one direction, and counts only the first flight. What leaves is taken to be neutral, and the electrons stay in their lowest state that was found. Their total spin is free to change, which a real flight may be too quick for, and would then cost more. There are no vibrations, which would spread the threshold, and no spin–orbit coupling, which would lower it for a heavy open-shell atom. It isn't the ion energy at which sputtering begins, since an ion passes on only part of its energy, and that has to be turned outwards.", "check_against_measurements": "Three thresholds in r²SCAN were checked against electron-beam damage. A threshold's largest part is the energy to free an atom, which was checked by 24 elements' cohesive energies, without zero-point or spin–orbit terms. In r²SCAN those are a mean of 0.36 eV (6%) off, and the differences between elements 0.51 eV (25%), of which 94% have the right sign. The three thresholds meet the marks that were set beforehand, but those differences miss theirs, of 20%, so a comparison between elemental solids is rough. Cu's own cohesive energy is 3.86 eV, 10.7% over the measured one (Kittel, 2005). Its bonds to other elements weren't checked.", "slab": "Cu₆₀Br₆, over 66 Å². The slab was cut from the bulk crystal, with 5 atomic layers. The lowest 2 are held at the bulk's places. The modified layer is the lowest, in r²SCAN+rVV10 in our DFT code, of those that learned potentials proposed after 10,321 trial structures. A plasma leaves a layer that is less ordered, and often thicker. Its lattice is r²SCAN+rVV10's, from our DFT code. Its free atoms were relaxed in r²SCAN in VASP, to a largest force of 0.04 eV/Å.", "threshold_in_r²SCAN": {"eV": 6.82, "between_eV": [6.634, 7.015], "found": "as the middle of those two kicks, to within 2.8%", "the_Cu_leaves_just_above_it_as": "CuBr", "ratio_to_the_frozen_removal_energy": 1.6}, "the_kicked_atoms": {"about": "In r²SCAN, before the kick. Bonds are judged by distance, up to 1.25 times the covalent radii's sum, but none is counted between a compound's cations, and only one for an H on a non-metal. Bader's charges scatter by about 0.1 e between like atoms.", "kicked_mass_Da": 143.4, "depth_of_the_Cu_under_the_highest_atom_Å": 4.31, "bonds_to_the_rest_Å": {"Cu–Cu": [2.49, 2.5, 2.5, 2.52, 2.52, 2.52, 2.53, 2.57], "Cu–Br": [2.83], "Br–Cu": [2.49, 2.51, 2.58]}, "bonds_within_the_group_Å": {"Cu–Br": [2.54]}, "in_the_way": "Going straight, a kicked Cu would pass 2.50 Å from Br 62. They're 2.83 Å apart at rest, and their covalent radii sum to 2.52.", "Bader_charges_e": {"the_kicked_Cu": 0.18, "the_whole_group": -0.2, "mean_of_the_atoms_that_hold_it": {"Br": -0.41, "Cu": 0.14}}}, "frozen_removal_energy": {"about": "The energy to take the kicked atoms far away with every atom frozen, theirs and the slab's, as single points on the r²SCAN structure. The slab and the free atoms are each neutral, and each the lowest that a few starting spins led to. The other methods start from r²SCAN's electronic states, and only rVV10 has long-range dispersion. Nothing relaxes, so it's more than a desorption energy.", "eV": {"r²SCAN": 4.28, "r²SCAN+rVV10": 4.82, "PBEsol": 4.64, "RPBE": 2.44}, "the_methods": "agree that it costs energy", "spread_eV": 2.38, "spread_%_of_r²SCAN's": 55.7, "moments_in_r²SCAN_μB": {"free CuBr": 0, "the slab that is left": 0.0}}, "trials_in_r²SCAN": [{"kick_eV": 5.639, "outcome": "the Cu turned back", "after_fs": 941, "steps_calculated": 177, "highest_rise_of_the_group's_centre_Å": 6.2, "drift_of_the_total_energy_%_of_the_kick": 2.0}, {"kick_eV": 6.288, "outcome": "CuBr₂ comes clear, but would fall back", "after_fs": 953, "steps_calculated": 186, "highest_rise_of_the_group's_centre_Å": 7.23, "drift_of_the_total_energy_%_of_the_kick": 0.3}, {"kick_eV": 6.634, "outcome": "the Cu turned back", "after_fs": 754, "steps_calculated": 152, "highest_rise_of_the_group's_centre_Å": 7.68, "drift_of_the_total_energy_%_of_the_kick": 0.3}, {"kick_eV": 7.015, "outcome": "CuBr leaves", "after_fs": 324, "steps_calculated": 83, "highest_rise_of_the_group's_centre_Å": 6.18, "kinetic_energy_along_the_normal_eV": 0.95, "binding_that_remains_eV": 0.18, "spare_eV": 0.79, "drift_of_the_total_energy_%_of_the_kick": -0.5}, {"kick_eV": 7.417, "outcome": "CuBr leaves", "after_fs": 292, "steps_calculated": 80, "highest_rise_of_the_group's_centre_Å": 6.21, "kinetic_energy_along_the_normal_eV": 1.59, "binding_that_remains_eV": 0.18, "spare_eV": 1.44, "gained_by_changes_of_spin_state_eV": 0.01, "drift_of_the_total_energy_%_of_the_kick": -0.4}, {"kick_eV": 8.293, "outcome": "CuBr leaves", "after_fs": 250, "steps_calculated": 78, "highest_rise_of_the_group's_centre_Å": 6.19, "kinetic_energy_along_the_normal_eV": 2.95, "binding_that_remains_eV": 0.15, "spare_eV": 2.83, "drift_of_the_total_energy_%_of_the_kick": -0.4}], "the_slowest_flight_that_left": {"about": "In r²SCAN, after the kick of 7.015 eV. The rise, the kinetic energy and the pull are along the normal, for the centre of mass of the kicked atoms with any ligands that hung on them, less any that have broken away. Their moment is that within the PAW spheres, which hold only part of it.", "columns": ["fs", "rise_Å", "kinetic_energy_eV", "the_cell's_potential_energy_eV", "pull_back_eV_per_Å", "moment_μB"], "rows": [[16.95, 0.51, 6.5, 0.53, 1.54, 0.0], [35.13, 1.03, 5.65, 1.32, 1.74, 0.0], [53.84, 1.53, 4.83, 1.96, 1.51, 0.0], [73.01, 2.0, 4.2, 2.41, 1.14, 0.0], [97.63, 2.57, 3.66, 2.95, 0.78, 0.0], [119.82, 3.04, 3.3, 2.94, 0.74, 0.0], [145.01, 3.56, 2.9, 2.98, 0.82, 0.0], [170.11, 4.04, 2.49, 2.95, 0.95, 0.0], [199.74, 4.55, 1.97, 2.89, 1.04, 0.0], [231.28, 5.03, 1.52, 3.22, 0.82, 0.0], [267.45, 5.51, 1.16, 3.83, 0.5, 0.0], [309.35, 6.01, 0.98, 4.36, 0.2, 0.0]], "hardest_pull_eV_per_Å": 1.75, "at_a_rise_of_Å": 1.12, "as_CuBr_comes_clear": {"angle_from_the_normal_deg": 26, "kinetic_energy_of_its_sideways_motion_eV": 0.23, "kinetic_energy_of_its_rotation_and_vibration_eV": 0.26, "kinetic_energy_of_the_slab_eV": 1.0, "largest_move_of_an_atom_of_the_slab_Å": 3.33}}, "tests_of_the_method": {"The frozen removal energy in r²SCAN on a shifted 4×4 mesh": {"eV": 4.26, "difference_eV": -0.01, "difference_%": -0.3}, "The frozen removal energy in r²SCAN with harder or semicore PAW files at 600 eV": {"eV": 4.32, "difference_eV": 0.04, "difference_%": 1.0}}, "structure": {"about": "In Å, with atoms counted from 0.", "cell": [[8.721, 0.0, 0.0], [-4.36, 7.553, 0.0], [0.0, 0.0, 26.4]], "symbols": ["Cu", "Cu", "Cu", "Cu", "Cu", "Cu", "Cu", "Cu", "Cu", "Cu", "Cu", "Cu", "Cu", "Cu", "Cu", "Cu", "Cu", "Cu", "Cu", "Cu", "Cu", "Cu", "Cu", "Cu", "Cu", "Cu", "Cu", "Cu", "Cu", "Cu", "Cu", "Cu", "Cu", "Cu", "Cu", "Cu", "Cu", "Cu", "Cu", "Cu", "Cu", "Cu", "Cu", "Cu", "Cu", "Cu", "Cu", "Cu", "Cu", "Cu", "Cu", "Cu", "Cu", "Cu", "Cu", "Cu", "Cu", "Cu", "Cu", "Cu", "Br", "Br", "Br", "Br", "Br", "Br"], "positions": [[-1.454, 2.518, 2.0], [-1.454, 5.035, 2.0], [-3.634, 6.294, 2.0], [0.727, 1.259, 2.0], [0.727, 3.776, 2.0], [2.907, 0.0, 2.0], [2.907, 2.518, 2.0], [2.907, 5.035, 2.0], [0.727, 6.294, 2.0], [5.087, 1.259, 2.0], [5.087, 3.776, 2.0], [7.267, 0.0, 2.0], [-0.727, 1.259, 4.056], [-0.727, 3.776, 4.056], [-2.907, 5.035, 4.056], [1.454, 0.0, 4.056], [1.454, 2.518, 4.056], [-0.727, 6.294, 4.056], [3.634, 1.259, 4.056], [3.634, 3.776, 4.056], [1.454, 5.035, 4.056], [5.814, 0.0, 4.056], [5.814, 2.518, 4.056], [3.634, 6.294, 4.056], [0.001, -0.008, 6.117], [-0.005, 2.518, 6.127], [-2.178, 3.773, 6.121], [-2.185, 6.294, 6.13], [2.174, 1.25, 6.121], [-0.007, 5.027, 6.116], [4.353, -0.003, 6.114], [4.362, 2.521, 6.111], [2.179, 3.776, 6.105], [2.181, 6.289, 6.134], [6.543, 1.258, 6.133], [4.358, 5.031, 6.135], [-3.641, 6.289, 8.226], [0.708, 1.233, 8.186], [-1.464, 2.507, 8.233], [-1.455, 5.026, 8.193], [2.901, -0.016, 8.229], [0.726, 3.781, 8.187], [0.721, 6.297, 8.167], [5.086, 1.241, 8.174], [2.907, 2.505, 8.155], [2.898, 5.021, 8.222], [7.261, -0.012, 8.2], [5.094, 3.756, 8.199], [-2.917, 5.005, 10.245], [1.462, -0.011, 10.321], [-0.738, 1.245, 10.267], [-0.768, 3.748, 10.273], [-0.721, 6.296, 10.226], [1.451, 2.525, 10.158], [1.45, 5.047, 10.248], [6.5, 3.661, 12.525], [3.643, 1.198, 10.19], [3.598, 3.735, 10.223], [3.644, 6.237, 10.269], [5.819, 2.475, 10.289], [4.181, 2.379, 12.237], [-3.62, 5.741, 12.438], [-2.302, -0.083, 11.588], [8.654, 5.06, 12.289], [6.922, 2.679, 14.554], [0.823, 1.583, 12.239]], "held_atoms": [0, 1, 2, 3, 4, 5, 6, 7, 8, 9, 10, 11, 12, 13, 14, 15, 16, 17, 18, 19, 20, 21, 22, 23], "kicked_atoms": [54, 63], "direction_of_the_kick": [0, 0, 1], "moves_of_over_0.2_Å_by_the_end_of_the_trial_at_7.015_eV": {"Cu 48": [0.07, -0.01, 0.2], "Cu 52": [0.42, -0.19, 0.23], "Cu 54": [-0.94, 1.54, 6.32], "Cu 55": [0.22, 0.17, 0.15], "Br 60": [-0.31, 0.1, -0.05], "Br 61": [1.01, 0.53, 0.22], "Br 62": [-1.62, -2.73, 1.02], "Br 63": [1.12, 0.6, 6.06], "Br 64": [-0.3, -0.58, -0.3], "Br 65": [-0.52, 0.19, -0.15]}}, "run_times": ["r²SCAN relaxation in VASP (66 atoms): 2,372 s on 32 vCPUs (AMD EPYC).", "single point in VASP (r²SCAN), 10 runs (63 to 66 atoms): 643 to 2,390 s each on 32 vCPUs (AMD EPYC, Intel Xeon).", "single points of a free atom or molecule in VASP, in several spin states (r²SCAN), 6 runs (2 to 3 atoms): 103 to 296 s each on 16 vCPUs (AMD EPYC, Intel Xeon).", "a leg of a r²SCAN trajectory in VASP, 26 runs (66 atoms): 749 to 10,118 s each on 32 vCPUs (AMD EPYC, Intel Xeon).", "single points in VASP (r²SCAN, r²SCAN+rVV10, PBEsol, RPBE), 2 runs (64 to 66 atoms): 528 to 725 s each on 32 vCPUs (AMD EPYC).", "single points of a free atom or molecule in VASP, in several spin states (r²SCAN, r²SCAN+rVV10, PBEsol, RPBE) (2 atoms): 190 s on 16 vCPUs (AMD EPYC).", "r²SCAN single point in VASP, with Bader's charges by critic2 (66 atoms): 485 s on 32 vCPUs (Intel Xeon)."]}